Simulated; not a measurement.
{"formula": "Cu2ZnO4", "space_group": "I4_1/a", "property": "electric field gradients and quadrupole couplings", "method": {"name": "r²SCAN", "program": "dft", "known_error": "In our tests on 74 crystals, 83 quadrupole couplings of various elements lay typically 10% from the measured ones, and within 25% four times in five, though small ones can be far off."}, "notes": ["The gradients are for atoms at rest. Vzz is the tensor's principal value of largest size. A coupling is the size of eQVzz/h, for the isotope's tabulated quadrupole moment Q (Stone, IAEA, INDC(NDS)-0833, 2021).", "The remaining notes are on the crystal's structure and ground state.", "The gap of an oxide of Zn, Cd, In or tetravalent Sn in r²SCAN is often half the real one."], "structure": {"origin_choice": 2, "cell": {"a": 5.924, "c": 8.123}, "sites": [["Cu", "8c", 0, 0, 0], ["Zn", "4b", 0, 0.25, 0.625], ["O", "16f", 0.0654, 0.0016, 0.2213]], "relaxed_in": "r²SCAN", "starting_structure": "a calculated one from the Materials Project"}, "values": {"sites": {"Cu": {"Vzz_1e21_V_per_m2": -19.0, "asymmetry": 0.09, "Vzz_axis": "at 89° to its shortest bond (to O)", "isotope": "63Cu", "quadrupole_coupling_size_MHz": 101, "highest_NQR_line_MHz": 50.6}, "Zn": {"Vzz_1e21_V_per_m2": -1.7, "asymmetry": 0.0, "isotope": "67Zn", "quadrupole_coupling_size_MHz": 5.01, "highest_NQR_line_MHz": 1.5}, "O": {"Vzz_1e21_V_per_m2": -12.6, "asymmetry": 0.21, "isotope": "17O", "quadrupole_coupling_size_MHz": 7.78, "highest_NQR_line_MHz": 2.31}}}, "ground_state": {"method": "r²SCAN", "program": "dft", "energy_above_hull_meV_per_atom": 79, "magnetic_order": "none"}, "notes_on_the_results": {"notes": ["Among the atoms of Cu, Vzz lies along 4 different directions.", "By Löwdin's projections, Cu's d orbitals hold 9.13 electrons, and dxy + dx²−y² − (dxz + dyz)/2 − dz² is −0.73, with z along the axis of Vzz. These counts move charge from anions to cations, so they compare only between sites with like neighbours, and to about 0.03 electron. A positive imbalance makes Vzz more positive, but uneven p orbitals, which aren't counted, often outweigh it.", "The remaining notes are on the crystal's structure and ground state.", "The crystal lies 79 meV per atom above another structure of this formula, one from the Materials Project in space group Fd-3m."]}, "run_times": {"this_property": ["r²SCAN single point with electric field gradients (14 atoms, 7×7×7 k-mesh): 18 s on 4 vCPUs (AMD EPYC).", "r²SCAN single point (14 atoms, 7×7×7 k-mesh): 23 s on 4 vCPUs (AMD EPYC).", "Together these used 2.7 vCPU-minutes."]}}